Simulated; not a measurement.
{"formula": "Y6RhPd2", "space_group": "P2_1/c", "property": "plasma frequency and Fermi velocity", "method": {"name": "r²SCAN", "program": "The DFT code and BoltzTraP2 26.3.1", "known_error": "In our tests on 28 metals, its plasma frequencies missed the measured ones by 13% in the median and were mostly too high, most of all in the magnets Fe and FeSn, at 1.7 and 2.6 times the measured."}, "notes": ["BoltzTraP2 interpolated the bands from 910 irreducible k-points. The sums over the Fermi surface are at 300 K, without spin–orbit coupling. The plasma frequency is Drude's, unscreened. All electrons are taken to have one mean free path λ, which isn't calculated. Correlations that make electrons heavier are left out."], "values": {"plasma_frequency_eV": 1.72, "rms_fermi_velocity_1e5_m_per_s": 2.0, "resistivity_times_mean_free_path_1e-16_ohm_m2": 35.2, "lowest_plasma_frequency_eV": 1.45, "highest_plasma_frequency_eV": 1.88, "resistivity_times_mean_free_path_along_best_axis_1e-16_ohm_m2": 31.0, "resistivity_times_mean_free_path_along_worst_axis_1e-16_ohm_m2": 47.2}, "structure": {"cell": {"a": 6.567, "b": 7.272, "c": 11.955, "beta": 121.83}, "sites": [["Y", "4e", 0.0981, 0.0416, 0.2505], ["Y", "4e", 0.2474, 0.6762, 0.0708], ["Y", "4e", 0.4054, 0.1823, 0.0689], ["Rh", "2a", 0, 0, 0], ["Pd", "4e", 0.3149, 0.1135, 0.759]], "relaxed_in": "r²SCAN", "starting_structure": "a calculated one from the Alexandria database"}, "ground_state": {"method": "r²SCAN", "program": "dft", "energy_above_hull_meV_per_atom": 55, "magnetic_order": "none", "kind_of_order_is_decided_in_this_method": false}, "notes_on_the_results": {"notes": ["The plasma frequency is 1.88 eV along b, 1.80 at 3° from a and 1.45 at 3° from the normal to the ab plane, with a root mean square of 1.72. On their own k-mesh, these sums have 0.77 states per eV and atom at the Fermi level.", "The resistivity times λ is 31.0 × 10⁻¹⁶ Ω m² at 5° from a, 31.5 along b and 47.2 at 5° from the normal to the ab plane, with a harmonic mean of 35.2."]}, "run_times": {"this_property": ["r²SCAN single point with band energies, 8 runs (18 atoms, 96 k-points): from 14 s (bands at 53 k-points) to 72 s (bands at 320 k-points) on 16 vCPUs, summing to 6.5 min.", "BoltzTraP2, band interpolation and Boltzmann transport, 4 runs (18 atoms, 12 bands): from 2 s (53 irreducible k-points) to 5 s (910 irreducible k-points) on 4 vCPUs (AMD EPYC), summing to 14 s.", "Together these used 1.8 vCPU-hours."]}}